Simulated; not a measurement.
{"formula": "V2Ni3Si", "space_group": "P6_3/mmc", "property": "magnetocrystalline anisotropy and orbital moments", "method": {"name": "r²SCAN with spin–orbit coupling, in the projected form, by second variation, summed by tetrahedra, without the spins' canting", "program": "dft", "known_error": "On 20 ferromagnetic metals in our tests, given their measured structures and orders, it had the measured easy direction for 16 and the anisotropy constant within a factor of two for 10, but another order can reverse its sign. r²SCAN has no unique form for spins that can tilt. On 60 random magnets with small cells, in the DFT code but with smearing, older PAW data and coarser k-meshes, the spin–orbit part in its multicollinear form, which we trust less, differed from the projected form's by a median of 21%, and had the other sign for 6."}, "notes": ["The anisotropy is for 0 K, and includes the dipolar energy. We haven't tested the orbital moments against measurements.", "The remaining notes are on the crystal's structure and ground state.", "r²SCAN can give a metal moments that are too large, or that the real one lacks, and can choose the wrong order."], "structure": {"cell": {"a": 4.711, "c": 7.283}, "sites": [["V", "4f", "1/3", "2/3", 0.0673], ["Ni", "6h", 0.8297, 0.6594, 0.25], ["Si", "2a", 0, 0, 0]], "relaxed_in": "r²SCAN", "starting_structure": "a calculated one from the Alexandria database"}, "values": {"anisotropy_constant_MJ_per_m3": -0.088, "anisotropy_energy_meV_per_magnetic_atom": -0.019, "easy_plane_at_right_angles_to": "c", "direction_is_clear_of_the_k_point_error": true, "field_that_turns_it_out_of_the_plane_T": 0.34, "spin_magnetisation_T": 0.65, "orbital_moments_μB": {"spins along c": {"V": -0.001, "Ni": 0.02}, "spins along a": {"V": -0.004, "Ni": 0.015}}}, "ground_state": {"method": "r²SCAN", "program": "dft", "energy_above_hull_meV_per_atom": 0, "magnetic_order": "ferromagnetic"}, "notes_on_the_results": {"notes": ["Spin–orbit coupling is added to the collinear state by second variation. In r²SCAN the spin moments within atomic spheres are V 1.28, Ni 0.40, Si −0.06 μB. The magnetic atoms are taken to be those of V.", "The spins lie in the plane at right angles to c. Along c they cost 0.0192 meV per magnetic atom more, so K = −0.088 MJ/m³, to within about 0.007 from the k-points and how they are summed.", "In meV per magnetic atom, the energy along a less that along c is made of −0.0257 from spin–orbit coupling in second variation with smearing, +0.0012 from removing the smearing and +0.0053 from the dipolar fields between the atoms (without a sample's shape). Half the change in each element's spin–orbit energy is V −0.0083, Ni −0.0168, Si −0.0005. That splits what two elements cause together equally between them, and would add up to the first part if second order were exact.", "Orbital moments are means over a site's atoms, projected on orthogonalised (Löwdin) atomic orbitals, in second variation, and positive where parallel to the atom's spin.", "As a magnet it has no easy axis, and so no magnetic hardness.", "The dipolar part is summed over the spin density of the run without spin–orbit coupling. It leaves out each atom's field on itself, taking an atom to be all the points that lie nearest to it. With touching spheres as the atoms, it would be +0.0052 meV per magnetic atom, in place of +0.0053.", "In its projected form, r²SCAN sees the spin density only along the direction that is being tested, so a tilt of the spins away from that direction has no exchange field. Symmetry lets the spins cant when they lie along some of these directions. The projected form leaves out the energy of that canting, which can exceed the whole anisotropy, and reverse its sign.", "The finest k-mesh has 2,560 points. The directions' energies are summed on it by tetrahedra, which have no smearing but converge more slowly with the k-mesh. The density, the spin and orbital moments and the elements' shares have a Gaussian smearing of 0.1 eV. The PAW data and the cutoff, of 528 eV, are the defaults of the DFT code."]}, "run_times": {"this_property": ["r²SCAN single point (12 atoms, 320 k-points, spin-polarised): 23 s on 4 vCPUs (Intel Xeon).", "NumPy and SciPy, dipolar sum over the spin density: 7 s on 4 vCPUs (Intel Xeon).", "r²SCAN single point with force-theorem magnetic anisotropy, continued from the converged state (12 atoms, 320 k-points, 2,560-point k-mesh for the non-self-consistent bands, spin-polarised): 3.1 min on 4 vCPUs (Intel Xeon).", "Together these used 15 vCPU-minutes."]}}